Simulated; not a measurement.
{"material": "amorphous Zr₀.₈Ga₀.₂O₁.₉ on monolayer MoS₂", "family": "amorphous insulators on monolayer channels", "design": {"channel": "MoS2", "host": "Zr", "guest": "Ga", "share": 0.2, "nitrogen": 0}, "what": "one cell of amorphous Zr₀.₈Ga₀.₂O₁.₉", "formula": "Ga8Zr32O76", "method": "Quenched from the melt with the learned potential PET-MAD, which also gave the vibrations, and relaxed with its cell in r²SCAN (our DFT code). The gap with vibrations is from one snapshot, so its difference from the gap at rest is noisy. A gap is at Γ. It passes over one filled level for every 20 anions, and up to as many empty ones that are spread over fewer than ten atoms. The optical permittivity is from r²SCAN in VASP.", "check_against_measurements": {"summary": "This method failed its check, against 20 barriers for holes by photoemission on MoS₂ and WS₂ of one or more layers. A change of insulator was 1.31 eV off (root mean square), where 0.5 was allowed and predicting no change gives 1.28. The values were 1.0 eV off, and the worst, one each of TiO₂ and ZnO, 2.5 eV. Three changes of channel on silica were 0.95 eV off, against 0.57. Six conduction edges by internal photoemission were from 0.4 eV too low to 1.4 eV too high. These figures are from before hydrogen was tethered to the anions in the melt. The channel's gap, which the barrier for electrons subtracts, is unchecked, as are the density, the permittivity and the bonds.", "properties": {}}, "caveats": ["By our own rule, a cell is partly crystallised if its cations' strongest Bragg peak is over half a perfect crystal's. Glassy ones have 0.15 to 0.4 of it, and some lie between.", "The hybrid's gaps of these glasses can miss those of real films by about 2 eV either way. Silica's is 9.9 eV against a measured 8.9 (Afanas'ev and Stesmans, 2000)."], "quench_ps": 14.7, "partly_crystallised": false, "density_g_cm3": 5.359, "optical_permittivity_zz": 4.413, "gap_ev": {"r2scan": 4.141, "hse06": 5.236, "dielectric_dependent_pbe0": 5.776, "dielectric_dependent_pbe0_with_vibrations": 5.611}, "cations": {"Ga": {"anions_around": 4.375, "median_bond_angstrom": 1.897}, "Zr": {"anions_around": 6.781, "median_bond_angstrom": 2.143}}, "largest_force_left_ev_angstrom": 0.036, "structure_from_learned_potential": {"lattice_angstrom": [[11.363, 0.0, 0.0], [0.0, 11.363, 0.0], [0.0, 0.0, 11.363]], "sites_fractional": [["O", 0.472, 0.4236, 0.41], ["O", 0.1992, 0.6703, 0.0074], ["O", 0.1692, 0.4273, 0.7226], ["O", 0.319, 0.8742, 0.6466], ["Zr", 0.4023, 0.9404, 0.7938], ["Zr", 0.3108, 0.6739, 0.3397], ["Ga", 0.5846, 0.539, 0.4046], ["Zr", 0.9924, 0.4118, 0.6642], ["O", 0.5324, 0.3303, 0.9561], ["O", 0.875, 0.5433, 0.6172], ["O", 0.6777, 0.5852, 0.2739], ["Zr", 0.7612, 0.0156, 0.8126], ["O", 0.0135, 0.7316, 0.8658], ["O", 0.736, 0.4131, 0.8466], ["Ga", 0.9691, 0.959, 0.1544], ["Zr", 0.8411, 0.5007, 0.2231], ["Ga", 0.9353, 0.156, 0.5973], ["O", 0.9725, 0.5032, 0.8229], ["O", 0.3616, 0.6677, 0.5224], ["Zr", 0.4961, 0.1954, 0.8369], ["O", 0.8394, 0.312, 0.6247], ["Zr", 0.3219, 0.3503, 0.3301], ["O", 0.3465, 0.3285, 0.8414], ["Zr", 0.3413, 0.3671, 0.0357], ["O", 0.1704, 0.4489, 0.9805], ["O", 0.0666, 0.2257, 0.6692], ["Zr", 0.3543, 0.0091, 0.3297], ["O", 0.4663, 0.0427, 0.9344], ["O", 0.0746, 0.4495, 0.5115], ["O", 0.1033, 0.6316, 0.674], ["O", 0.55, 0.342, 0.7114], ["O", 0.603, 0.9663, 0.2591], ["O", 0.2445, 0.4255, 0.1847], ["Zr", 0.4636, 0.8141, 0.5398], ["O", 0.3266, 0.273, 0.535], ["O", 0.4366, 0.5447, 0.9881], ["O", 0.8188, 0.835, 0.3595], ["O", 0.6034, 0.1286, 0.11], ["O", 0.86, 0.4129, 0.3728], ["Zr", 0.6544, 0.8023, 0.318], ["Zr", 0.1172, 0.5459, 0.1315], ["Zr", 0.5998, 0.0662, 0.5468], ["O", 0.4489, 0.0026, 0.4937], ["Zr", 0.0134, 0.7555, 0.3663], ["O", 0.4504, 0.8075, 0.934], ["O", 0.418, 0.1804, 0.3134], ["O", 0.6682, 0.9025, 0.9172], ["O", 0.5783, 0.6941, 0.4475], ["Zr", 0.5713, 0.5916, 0.1159], ["O", 0.2565, 0.5068, 0.4024], ["Zr", 0.7151, 0.2928, 0.9905], ["Zr", 0.7488, 0.0836, 0.2266], ["Zr", 0.7588, 0.2846, 0.4446], ["O", 0.3943, 0.8334, 0.3605], ["O", 0.685, 0.17, 0.8667], ["O", 0.4587, 0.3732, 0.1811], ["O", 0.7524, 0.0916, 0.4157], ["O", 0.812, 0.9425, 0.1416], ["Zr", 0.6496, 0.7497, 0.8203], ["Ga", 0.5355, 0.236, 0.2153], ["O", 0.5811, 0.586, 0.7353], ["Zr", 0.4534, 0.4796, 0.8004], ["O", 0.3781, 0.4623, 0.6391], ["Zr", 0.1368, 0.5767, 0.8537], ["O", 0.8911, 0.3615, 0.9921], ["O", 0.7142, 0.4644, 0.0867], ["O", 0.0333, 0.9128, 0.2969], ["O", 0.9446, 0.5756, 0.0739], ["Zr", 0.078, 0.0901, 0.3686], ["O", 0.7935, 0.0703, 0.639], ["O", 0.6878, 0.2691, 0.2757], ["O", 0.592, 0.2351, 0.5079], ["Zr", 0.9378, 0.702, 0.6967], ["Zr", 0.7186, 0.4778, 0.6814], ["O", 0.9495, 0.2241, 0.4421], ["O", 0.5607, 0.0536, 0.7197], ["Ga", 0.35, 0.685, 0.9526], ["O", 0.5918, 0.7715, 0.1474], ["O", 0.3849, 0.9593, 0.1456], ["O", 0.5258, 0.822, 0.7107], ["O", 0.0103, 0.396, 0.211], ["Zr", 0.8289, 0.5378, 0.9406], ["Ga", 0.0275, 0.362, 0.3814], ["Zr", 0.9855, 0.2497, 0.091], ["Ga", 0.177, 0.8826, 0.5681], ["Zr", 0.242, 0.0496, 0.0547], ["Zr", 0.8292, 0.9137, 0.5272], ["O", 0.6699, 0.4488, 0.5117], ["O", 0.9336, 0.7679, 0.532], ["O", 0.2417, 0.9485, 0.8896], ["O", 0.1098, 0.1695, 0.0103], ["Zr", 0.2477, 0.2619, 0.6904], ["O", 0.9244, 0.0101, 0.8634], ["O", 0.3366, 0.2, 0.0585], ["Zr", 0.2328, 0.5497, 0.5764], ["O", 0.2059, 0.0606, 0.2342], ["O", 0.9607, 0.1175, 0.2263], ["O", 0.7901, 0.8463, 0.7086], ["O", 0.6465, 0.8941, 0.4993], ["O", 0.6692, 0.6467, 0.9689], ["Ga", 0.4783, 0.3467, 0.557], ["O", 0.9298, 0.6261, 0.2926], ["O", 0.3136, 0.6097, 0.8055], ["O", 0.0727, 0.8801, 0.6921], ["O", 0.2122, 0.0012, 0.4549], ["Zr", 0.5445, 0.94, 0.0728], ["O", 0.1558, 0.6763, 0.2484], ["O", 0.4317, 0.6148, 0.2306], ["Zr", 0.065, 0.9032, 0.8683], ["O", 0.3442, 0.1231, 0.7486], ["O", 0.9803, 0.0162, 0.5129], ["O", 0.162, 0.7507, 0.467], ["O", 0.8189, 0.1786, 0.0802], ["O", 0.0839, 0.9345, 0.0497], ["O", 0.1589, 0.2609, 0.3549], ["O", 0.7909, 0.6379, 0.7889]]}, "structure_after_r2scan": {"lattice_angstrom": [[11.175, -0.079, 0.256], [-0.079, 11.298, -0.024], [0.256, -0.024, 11.524]], "sites_fractional": [["O", 0.4734, 0.4243, 0.4088], ["O", 0.1911, 0.6662, 0.0116], ["O", 0.1705, 0.4182, 0.7272], ["O", 0.3156, 0.8846, 0.6466], ["Zr", 0.4032, 0.9371, 0.7945], ["Zr", 0.3097, 0.6847, 0.3446], ["Ga", 0.5882, 0.5428, 0.407], ["Zr", 0.9928, 0.4044, 0.6658], ["O", 0.5269, 0.3308, 0.953], ["O", 0.882, 0.5377, 0.6193], ["O", 0.683, 0.5827, 0.2715], ["Zr", 0.7593, 0.0147, 0.8064], ["O", 0.0158, 0.727, 0.8672], ["O", 0.7366, 0.4098, 0.8461], ["Ga", 0.9648, 0.9576, 0.1581], ["Zr", 0.8381, 0.4868, 0.2186], ["Ga", 0.932, 0.1504, 0.5895], ["O", 0.9714, 0.5005, 0.8208], ["O", 0.3503, 0.6758, 0.5246], ["Zr", 0.4937, 0.1953, 0.8367], ["O", 0.8336, 0.3102, 0.6203], ["Zr", 0.323, 0.3638, 0.3209], ["O", 0.3405, 0.325, 0.8456], ["Zr", 0.3359, 0.3686, 0.036], ["O", 0.1597, 0.4405, 0.987], ["O", 0.054, 0.2167, 0.6739], ["Zr", 0.364, 0.0154, 0.3275], ["O", 0.4513, 0.044, 0.9417], ["O", 0.0807, 0.4351, 0.5157], ["O", 0.1143, 0.6236, 0.6736], ["O", 0.5499, 0.3381, 0.7131], ["O", 0.595, 0.9771, 0.2561], ["O", 0.2451, 0.4416, 0.1843], ["Zr", 0.4613, 0.8187, 0.5413], ["O", 0.3189, 0.2862, 0.5581], ["O", 0.4344, 0.5452, 0.9921], ["O", 0.8196, 0.8146, 0.3646], ["O", 0.6065, 0.1468, 0.1113], ["O", 0.867, 0.4218, 0.3782], ["Zr", 0.6524, 0.8107, 0.3122], ["Zr", 0.1083, 0.555, 0.1428], ["Zr", 0.6006, 0.0714, 0.5467], ["O", 0.4499, 0.0109, 0.4928], ["Zr", 0.0124, 0.7509, 0.3615], ["O", 0.4534, 0.8039, 0.9343], ["O", 0.4209, 0.1918, 0.3136], ["O", 0.6641, 0.9054, 0.9167], ["O", 0.5772, 0.6985, 0.4435], ["Zr", 0.5682, 0.586, 0.1182], ["O", 0.2554, 0.5133, 0.4009], ["Zr", 0.7147, 0.2868, 0.9897], ["Zr", 0.7478, 0.0934, 0.2228], ["Zr", 0.761, 0.291, 0.445], ["O", 0.4079, 0.8397, 0.3616], ["O", 0.6826, 0.1678, 0.8646], ["O", 0.4639, 0.3875, 0.1761], ["O", 0.746, 0.1048, 0.4054], ["O", 0.8032, 0.9359, 0.1603], ["Zr", 0.6468, 0.7472, 0.8212], ["Ga", 0.5431, 0.2554, 0.2195], ["O", 0.5852, 0.5854, 0.745], ["Zr", 0.4539, 0.4768, 0.8058], ["O", 0.3989, 0.4805, 0.6401], ["Zr", 0.1351, 0.5662, 0.8613], ["O", 0.8895, 0.3592, 0.9901], ["O", 0.7088, 0.4591, 0.0844], ["O", 0.0289, 0.9121, 0.2951], ["O", 0.9362, 0.5709, 0.0709], ["Zr", 0.0795, 0.0883, 0.3609], ["O", 0.7884, 0.0666, 0.6316], ["O", 0.7012, 0.2921, 0.2703], ["O", 0.5887, 0.2399, 0.5051], ["Zr", 0.9511, 0.6978, 0.6967], ["Zr", 0.7214, 0.4755, 0.684], ["O", 0.9507, 0.2213, 0.439], ["O", 0.5583, 0.0495, 0.7208], ["Ga", 0.3468, 0.6834, 0.9578], ["O", 0.593, 0.7746, 0.148], ["O", 0.3848, 0.9522, 0.1463], ["O", 0.5224, 0.8152, 0.7089], ["O", 0.0072, 0.3828, 0.2045], ["Zr", 0.8244, 0.5383, 0.9399], ["Ga", 0.0303, 0.3619, 0.3787], ["Zr", 0.9916, 0.2472, 0.0766], ["Ga", 0.1739, 0.8916, 0.5662], ["Zr", 0.2503, 0.0466, 0.0522], ["Zr", 0.8273, 0.8983, 0.5306], ["O", 0.6664, 0.4551, 0.5169], ["O", 0.9339, 0.7561, 0.5323], ["O", 0.2408, 0.9374, 0.8892], ["O", 0.1185, 0.1613, 0.9944], ["Zr", 0.2363, 0.2478, 0.7056], ["O", 0.9209, 0.0062, 0.8593], ["O", 0.3303, 0.2056, 0.0772], ["Zr", 0.2424, 0.5336, 0.5784], ["O", 0.2111, 0.0578, 0.232], ["O", 0.9624, 0.1194, 0.2193], ["O", 0.7811, 0.8457, 0.7066], ["O", 0.6465, 0.8995, 0.4952], ["O", 0.668, 0.6472, 0.971], ["Ga", 0.4789, 0.353, 0.5593], ["O", 0.9633, 0.6037, 0.277], ["O", 0.3144, 0.6048, 0.8149], ["O", 0.0657, 0.8735, 0.692], ["O", 0.2148, 0.0118, 0.4523], ["Zr", 0.5463, 0.9382, 0.0725], ["O", 0.167, 0.6917, 0.245], ["O", 0.4347, 0.619, 0.2372], ["Zr", 0.063, 0.8998, 0.8718], ["O", 0.343, 0.1174, 0.7555], ["O", 0.9783, 0.0087, 0.5074], ["O", 0.1595, 0.7716, 0.4558], ["O", 0.8255, 0.1671, 0.0671], ["O", 0.0797, 0.932, 0.0492], ["O", 0.1654, 0.2645, 0.3489], ["O", 0.795, 0.6393, 0.7898]]}, "run_times": ["r²SCAN and HSE06 on the channel in our DFT code, 2 runs (3 to 12 atoms): 8 to 30 s each on 16 vCPUs (AMD EPYC, Intel Xeon).", "melt, quench and vibrations of the glass with PET-MAD, 6 runs (116 atoms): 1,118 to 2,377 s each on 4 vCPUs (AMD EPYC, Intel Xeon).", "r²SCAN relaxation of the glass in our DFT code, 6 runs (116 atoms): 289 to 874 s each on 16 vCPUs (AMD EPYC, Intel Xeon).", "levels of the glass in our DFT code, once with HSE06 and twice with dielectric-dependent PBE0, 6 runs (116 atoms): 383 to 644 s each on 16 vCPUs (AMD EPYC, Intel Xeon).", "melt and quench of the film with PET-MAD, 16 runs (128 atoms): 2,256 to 2,701 s each on 4 vCPUs (AMD EPYC).", "relaxation of the sheet on the film with PET-MAD and D3, 16 runs (164 atoms): 298 to 764 s each on 4 vCPUs (AMD EPYC).", "r²SCAN+rVV10 relaxation of the stack in our DFT code, 16 runs (164 atoms): 52 to 127 s each on 16 vCPUs (AMD EPYC)."]}